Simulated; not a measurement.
{"formula": "AgSO3F", "space_group": "C2/m", "property": "effective masses", "method": {"name": "r²SCAN+rVV10 without spin–orbit coupling or phonons, as the bare bands' conductivity masses, averaged over each edge's carriers at 300 K", "program": "The DFT code and BoltzTraP2 26.3.1", "known_error": "We have no test on bands as narrow as its holes', whose masses depend strongly on the functional, and whose real carriers often hop as small polarons, while in our tests the electrons' masses of 12 semiconductors were 8% off HSE06's."}, "notes": ["The layers lie in the ab plane.", "A carrier's mass is the harmonic mean over directions.", "The distance to the next band is the least at one k-point, among the states within 0.1 eV of the edge.", "Coordinates of k are in the reciprocal axes of the conventional cell.", "The remaining notes are on the crystal's structure and ground state.", "r²SCAN+rVV10 puts Cu's and Ag's filled d levels too high, so such a compound's gap is typically 0.8 to 1.5 eV too narrow, and can close."], "values": {"electron_mass_mₑ": 0.56, "electron_masses_by_direction_mₑ": {"at 19° from [10−1]": 0.53, "at 19° from [101]": 0.56, "along b": 0.6}, "electron_mass_within_layers_mₑ": 0.57, "electron_density_of_states_mass_mₑ": 0.55, "effective_density_of_conduction_states_at_300_K_per_cm3": 1e+19, "conduction_bottom_at": "Γ", "distance_to_the_next_conduction_band_eV": 2.48, "hole_mass_mₑ": 4.4, "hole_masses_by_direction_mₑ": {"along b": 3.0, "along a": 3.3, "normal to the ab plane": 21}, "hole_mass_within_layers_mₑ": 3.1, "hole_density_of_states_mass_mₑ": 7.2, "effective_density_of_valence_states_at_300_K_per_cm3": 4.8e+20, "valence_top_at": "near k = (0.15, 0, −0.47)", "distance_to_the_next_valence_band_eV": 0.0}, "structure": {"cell": {"a": 9.237, "b": 7.799, "c": 4.599, "beta": 99.46}, "sites": [["Ag", "4g", 0, 0.2517, 0], ["S", "4i", 0.273, 0, 0.3669], ["O", "4i", 0.116, 0, 0.2631], ["O", "8j", 0.1532, 0.3425, 0.6859], ["F", "4i", 0.2843, 0, 0.7172]], "relaxed_in": "r²SCAN+rVV10", "starting_structure": "a calculated one from the Open Quantum Materials Database"}, "ground_state": {"method": "r²SCAN+rVV10", "program": "dft", "energy_above_hull_meV_per_atom": 20, "magnetic_order": "none"}, "notes_on_the_results": {"notes": ["The remaining notes are on the crystal's structure and ground state.", "The crystal lies 20 meV per atom above another structure of this formula, one from the Materials Project in space group P2_1."]}, "run_times": {"this_property": ["r²SCAN+rVV10 single point with band energies, 5 runs (12 atoms, 64 k-points): from 8 s to 12 s (both of those: bands at 320 k-points) on 16 vCPUs (AMD EPYC), summing to 50 s.", "r²SCAN+rVV10 single point with band energies (12 atoms, 64 k-points, bands at 1 k-point): 11 s on 4 vCPUs (AMD EPYC).", "BoltzTraP2, band interpolation and Boltzmann transport (12 atoms, 5 bands, 616 irreducible k-points): 7 s on 4 vCPUs (AMD EPYC).", "Together these used 15 vCPU-minutes."]}}